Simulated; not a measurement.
{"formula": "Na2LiGdBr6", "space_group": "R3", "property": "magnetic ground state among collinear orders", "method": {"name": "r²SCAN+rVV10", "program": "dft", "known_error": "On compounds whose moments are Gd's in our tests, it told rightly whether a magnet has a net moment or is an antiferromagnet in 74 of 88, and gave a net moment to 14 of the 68 antiferromagnets. Its competing phases and elements may have used any of our builds. Put on one zero, their energies agreed within 0.13 meV per atom in nine of ten, but about one magnetic run in fifty ended in another state."}, "notes": ["The moments are spins alone, and a site's is that within a sphere whose radius is about 0.4 of its atom's shortest bond.", "The gap of a halide in r²SCAN+rVV10 is typically 25 to 35% too narrow, by our tests."], "caution": "Some of these results are doubtful; see the notes after them.", "structure": {"cell": {"a": 7.176, "c": 19.301}, "sites": [["Na", "3a", 0, 0, 0], ["Na", "3a", 0, 0, 0.496], ["Li", "3a", 0, 0, 0.1995], ["Gd", "3a", 0, 0, 0.6924], ["Br", "9b", 0.0345, 0.6924, 0.2683], ["Br", "9b", 0.0411, 0.3471, 0.771]], "relaxed_in": "r²SCAN+rVV10", "starting_structure": "a calculated one, made by putting other elements into a structure from the Materials Project or the Crystallography Open Database and relaxing it with the learned potential PET-OMat"}, "values": {"magnetic_order": "ferromagnetic", "kind_of_order_is_decided_in_this_method": false, "net_moment_μB_per_formula_unit": 7.0, "magnetisation_T": 0.28, "site_moments_μB": {"Gd": 6.97}}, "ground_state": {"method": "r²SCAN+rVV10", "program": "dft", "energy_above_hull_meV_per_atom": 23}, "notes_on_the_results": {"notes": ["The magnetic order is undecided, since the lowest states are too close to rank with confidence. One of them has opposed spins and no net moment, and the values are for another. The spins lie 7.2 Å or more apart and hardly couple, so they would be paramagnetic at all but the lowest temperatures.", "This is the lowest state found from four collinear starts. With the full k-points, and relaxed only where that promised a gain, the best other state, in which the share of Gd–Gd pairs that are opposed is none at 7.18 Å and all at 7.65 Å, lies within 0.1 meV per Gd of it. The gap depends on the order: in r²SCAN+rVV10 and on the same k-points, another state, with opposed spins and no net moment, has a gap that is 0.05 eV wider."]}}